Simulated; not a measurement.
{"formula": "Sr2Co(PO4)2", "space_group": "P2_1/c", "property": "band gap", "method": {"name": "HSE06, without phonons or spin–orbit coupling", "program": "dft", "known_error": "In our tests on 44 magnetic insulators of 3d metals, HSE06 missed the measured gap, mostly an edge of absorption, by 0.7 eV on average, and was usually too wide."}, "notes": ["Excitations within a partly filled d shell can absorb light far below this gap.", "Coordinates of k are in the reciprocal axes of the conventional cell.", "The remaining notes are on the crystal's structure and ground state.", "r²SCAN+U can choose the wrong magnetic order, or give one to a crystal that really has none."], "caution": "The crystal's structure or ground state is in some doubt; see the notes after the results.", "values": {"band_gap_eV": 4.94, "gap_type": "direct", "valence_top_at": "zone-boundary point k = (0, 0.5, 0)", "conduction_bottom_at": "zone-boundary point k = (0, 0.5, 0)", "least_direct_gap_eV": 4.94, "sizes_of_the_largest_moments_within_atomic_spheres_μB": {"Co": 2.63}}, "structure": {"cell": {"a": 11.716, "b": 10.018, "c": 9.068, "beta": 97.35}, "sites": [["Sr", "4e", 0.1515, 0.1497, 0.6677], ["Sr", "4e", 0.1896, 0.728, 0.3376], ["Sr", "4e", 0.4946, 0.6139, 0.6965], ["Co", "2a", 0, 0, 0], ["Co", "4e", 0.3239, 0.1092, 0.3734], ["P", "4e", 0.0417, 0.0699, 0.2928], ["P", "4e", 0.2868, 0.0729, 0.9903], ["P", "4e", 0.3737, 0.6032, 0.0645], ["O", "4e", 0.0207, 0.1549, 0.1452], ["O", "4e", 0.0576, 0.575, 0.7393], ["O", "4e", 0.0657, 0.5843, 0.1296], ["O", "4e", 0.1485, 0.124, 0.3898], ["O", "4e", 0.165, 0.0199, 0.9318], ["O", "4e", 0.2951, 0.7106, 0.1154], ["O", "4e", 0.2918, 0.1281, 0.1478], ["O", "4e", 0.3161, 0.1864, 0.8848], ["O", "4e", 0.3412, 0.0414, 0.6041], ["O", "4e", 0.3605, 0.6043, 0.8913], ["O", "4e", 0.3735, 0.5389, 0.4723], ["O", "4e", 0.5022, 0.132, 0.3637]], "relaxed_in": "r²SCAN+U (U = 2.3 eV on Co)", "starting_structure": "a measured one from the Crystallography Open Database"}, "ground_state": {"method": "r²SCAN+U", "program": "dft", "energy_above_hull_meV_per_atom": 0, "band_gap_eV": 3.79, "magnetic_order": "ferrimagnetic", "kind_of_order_is_decided_in_this_method": false}, "notes_on_the_results": {"notes": ["Both edges belong to the minority spin.", "The valence bands are as high at the zone-boundary point k = (0.5, 0, 0), to within 0.01 eV.", "The conduction bands are as low at Γ, to within 0.01 eV.", "The remaining notes are on the crystal's structure and ground state.", "The magnetic order is undecided, since the lowest states are too close to rank with confidence."]}, "run_times": {"this_property": ["HSE06 single point with band energies (78 atoms, 4 k-points, bands at 7 k-points, spin-polarised): 7.0 min on 32 vCPUs (Intel Xeon)."]}}